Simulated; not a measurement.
{"formula": "Sc4NS3", "space_group": "Cmmm", "property": "relaxed structure and formation energy", "method": {"name": "r²SCAN", "program": "dft", "known_error": "On compounds other than oxides and halides in our tests, it missed measured formation enthalpies by 0.06 eV per atom and volumes by 1.6% on average. Its competing phases and elements may have used any of our builds. Put on one zero, their energies agreed within 0.13 meV per atom in nine of ten, but about one magnetic run in fifty ended in another state."}, "notes": ["A learned potential took the relaxation's first steps, and DFT finished it. No distortion of lower symmetry was looked for, except any that an order of spins or orbitals brings, so the crystal may be unstable against one.", "The hull is built from a list of measured and predicted phases of these elements, in the same method. Most of those were relaxed by a learned potential and then loosely by DFT, which in a few left the potential's cell as it was.", "In our tests the cohesive energies of 22 transition metals missed by 0.4 eV per atom on average, and a compound carries its elements' errors in proportion.", "The states at the Fermi level are averaged over about 0.1 eV.", "A label such as Sc1 counts that element's sites, in the structure's order.", "The formation energy is relative to hcp Sc (ferromagnetic in r²SCAN, unlike the real metal; the moments lower that metal by about 40 meV per Sc atom), N₂ molecules and orthorhombic S₈.", "Our list of phases has no other structure of this formula, so none was compared."], "values": {"formation_energy_eV_per_atom": -2.066, "energy_above_hull_meV_per_atom": 71, "cohesive_energy_eV_per_atom": 5.79, "band_gap_eV": 0.0, "states_at_fermi_level_per_eV_per_atom": 0.37, "unenhanced_sommerfeld_coefficient_mJ_per_K2_per_mol_of_atoms": 0.88, "density_g_per_cm3": 3.73, "volume_Å3_per_atom": 16.12, "magnetic_order": "none", "dimensions_of_bonding": 3, "is_polar": false, "nearest_neighbours_Å": {"Sc–N": 2.26, "Sc–S": 2.54}, "neighbours": {"Sc1": "2 N at 2.34 Å, 4 S (2 at 2.55 and 2 at 2.73 Å) and 7 Sc (1 at 3.07, 4 at 3.25 and 2 at 3.52 Å) [ScN₂S₄ octahedron, angles 80 to 98°]", "Sc2": "1 N at 2.26 Å, 5 S (4 at 2.54 and 1 at 2.80 Å) and 8 Sc (4 at 3.25, 2 at 3.52 and 2 at 3.66 Å) [ScNS₅ octahedron, uneven bonds, angles 84 to 96°]", "N": "6 Sc (2 at 2.26 and 4 at 2.34 Å)", "S1": "6 Sc (4 at 2.73 and 2 at 2.80 Å)", "S2": "6 Sc (4 at 2.54 and 2 at 2.55 Å)"}, "lowest_mixture_of_other_formulas": [{"formula": "ScS", "space_group": "P6_3/mmc", "share_of_atoms": 0.75, "formation_energy_eV_per_atom": -2.123, "structure_is_by_analogy": true}, {"formula": "ScN", "space_group": "Fm-3m", "share_of_atoms": 0.25, "formation_energy_eV_per_atom": -2.18, "structure_is_from": "the Materials Project"}], "energy_above_that_mixture_meV_per_atom": 71}, "structure": {"cell": {"a": 7.242, "b": 10.123, "c": 3.519}, "sites": [["Sc", "4g", 0.288, 0, 0], ["Sc", "4j", 0, 0.2765, 0.5], ["N", "2c", 0.5, 0, 0.5], ["S", "2d", 0, 0, 0.5], ["S", "4e", 0.25, 0.25, 0]], "relaxed_in": "r²SCAN", "before_relaxation": {"source": "a calculated one from the Alexandria database", "space_group": "Cmmm", "cell": {"a": 7.265, "b": 10.151, "c": 3.527}, "sites": [["Sc", "4g", 0.2871, 0, 0], ["Sc", "4j", 0, 0.2764, 0.5], ["N", "2c", 0.5, 0, 0.5], ["S", "2d", 0, 0, 0.5], ["S", "4e", 0.25, 0.25, 0]]}}, "notes_on_the_results": {"notes": ["Through its 2 N and 4 S, Sc1 shares edges with 12 Sc, and corners with 6 Sc (Sc–N/S–Sc 180°). Through its 1 N and 5 S, Sc2 shares edges with 12 Sc, and corners with 6 Sc (Sc–N/S–Sc 180°).", "No lower state came from starting with parallel spins."]}, "run_times": {"relaxation_and_ground_state": ["The learned potential PET-MAD, first guess at the structure, which DFT may not use (8 atoms): 13 s on 4 vCPUs (AMD EPYC).", "r²SCAN single point, 5 runs (8 atoms): from 8 s (250 k-points, light settings) to 17 s (704 k-points) on 4 vCPUs (AMD EPYC), summing to 56 s.", "r²SCAN relaxation (8 atoms, 300 k-points, 5 steps): 8 s on 16 vCPUs (AMD EPYC).", "r²SCAN single point with band energies (8 atoms, 336 k-points, bands at 297 k-points): 10 s on 16 vCPUs (AMD EPYC).", "Together these used 9.4 vCPU-minutes."]}}